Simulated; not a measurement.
{"formula": "BiSc(PO4)2", "space_group": "P-3m1", "property": "surface energy and band edges", "of": {"face": "(0 2 -2 1)", "terminations": ["O (out of BiO6), with O at 0.73 Å, P at 1.21 Å, BiO5 (out of BiO6) at 2.16 Å and O at 2.86 Å beneath it as cut", "O (out of BiO6), with O at 0.73 Å, Sc at 1.11 Å, P at 1.21 Å, BiO5 (out of BiO6) at 2.16 Å and O at 2.86 Å beneath it as cut"]}, "method": {"name": "r²SCAN on a slab", "program": "dft"}, "notes": ["The cut isn't flat, but goes round some atoms.", "The slab's two sides differ, so its energy and stress are their means, and any pair of numbers is in the order of the terminations.", "The slab is bare and stoichiometric. A learned potential (PET-OMat) chose its cut.", "The values leave out spin–orbit coupling.", "The remaining notes are on the crystal's structure and ground state.", "With spin–orbit coupling a gap in r²SCAN is usually too narrow, so it needn't be nearer the real one than the gap without."], "caution": "Some of these results are doubtful; see the notes after them.", "structure": {"cell": {"a": 5.178, "c": 6.727}, "sites": [["Bi", "1a", 0, 0, 0], ["Sc", "1b", 0, 0, 0.5], ["P", "2d", "1/3", "2/3", 0.2148], ["O", "2d", "1/3", "2/3", 0.9895], ["O", "6i", 0.1716, 0.8284, 0.2932]], "relaxed_in": "r²SCAN", "starting_structure": "a calculated one from the Alexandria database", "slab": {"atoms": 96, "thickness_A": 17.0, "surface_cell": {"a": 5.18, "b": 14.42, "gamma": 100.3}}}, "values": {"mean_surface_energy_J_per_m2": null, "ionisation_energy_eV": null, "electron_affinity_eV": null}, "ground_state": {"method": "r²SCAN", "program": "dft", "energy_above_hull_meV_per_atom": 93, "magnetic_order": "none"}, "notes_on_the_results": {"notes": ["As cut, the slab has an electric field inside, from a polar cut or from charge that passes between its sides, and it wasn't relaxed. Another termination of this face needn't have one. Such a field tilts a slab's levels, and makes its energy depend on its thickness. So its figures are unreliable, and none is given as a value.", "The cut breaks 6.8 Sc–O (2.07 Å) and 5.4 Bi–O (2.50 Å) bonds per nm², besides 5.4 Bi–O (2.99 Å) contacts, for the two new faces together.", "The remaining notes are on the crystal's structure and ground state.", "Without spin–orbit coupling, a wide gap in r²SCAN of an oxide of Bi is typically within about 10% of the measured edge of absorption."], "on_the_method": {"known_error": "None applies, since it gives no value."}}, "run_times": {"this_property": ["The learned potential PET-OMat, first guess at the structure, which DFT may not use (12 atoms): 8 s on 4 vCPUs (AMD EPYC).", "The learned potential PET-OMat, screening and relaxations of candidate slabs, 2 runs (at most 128 atoms): 7.0 min (1 face) and 16 min (12 faces) on 16 vCPUs.", "r²SCAN single point, 3 runs: from 30 s (12 atoms, 1,364 k-points) to 3.2 min (96 atoms, 44 k-points, cell with vacuum) on 16 vCPUs (AMD EPYC), summing to 5.0 min.", "r²SCAN single point (12 atoms, 96 k-points): 21 s on 4 vCPUs (Intel Xeon).", "r²SCAN single point with band energies, 2 runs (12 atoms, bands at 1 k-point): 8 s (48 k-points) and 8 s (36 k-points) on 4 vCPUs (Intel Xeon).", "HSE06 single point with band energies (12 atoms, 36 k-points, bands at 1 k-point): 6 s on 16 vCPUs (AMD EPYC).", "Together these used 7.4 vCPU-hours."]}}